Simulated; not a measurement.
{"formula": "Sc2O3", "space_group": "Ia-3", "property": "electric field gradients and quadrupole couplings", "method": {"name": "r²SCAN", "program": "our DFT code", "known_error": "In our tests on 74 crystals, 83 quadrupole couplings of various elements lay typically 10% from the measured ones, and within 25% four times in five, though small ones can be far off."}, "notes": ["The gradients are for atoms at rest. Vzz is the tensor's principal value of largest size. A coupling is the size of eQVzz/h, for the isotope's tabulated quadrupole moment Q (Stone, IAEA, INDC(NDS)-0833, 2021). A site's number counts its element's sites in the structure's order.", "The remaining notes are on the crystal's structure and ground state.", "The gap in r²SCAN is typically 20 to 30% too narrow, by our tests."], "caution": "The crystal's structure or ground state is in some doubt; see the notes after the results.", "structure": {"cell": {"a": 9.836}, "sites": [["Sc", "8a", 0, 0, 0], ["Sc", "24d", 0.2859, 0, 0.25], ["O", "48e", 0.0955, 0.1415, 0.6311]], "relaxed_in": "r²SCAN", "starting_structure": "a measured one from the Crystallography Open Database"}, "values": {"sites": {"Sc1": {"Vzz_1e21_V_per_m2": 4.42, "asymmetry": 0.0, "Vzz_axis": "along ⟨111⟩", "isotope": "45Sc", "quadrupole_coupling_size_MHz": 23.5, "highest_NQR_line_MHz": 5.04}, "Sc2": {"Vzz_1e21_V_per_m2": -2.82, "asymmetry": 0.55, "Vzz_axis": "at 47° to its shortest bond (to O)", "isotope": "45Sc", "quadrupole_coupling_size_MHz": 15.0, "highest_NQR_line_MHz": 3.11}, "O": {"Vzz_1e21_V_per_m2": 1.48, "asymmetry": 0.69, "isotope": "17O", "quadrupole_coupling_size_MHz": 0.913, "highest_NQR_line_MHz": 0.255}}}, "ground_state": {"method": "r²SCAN", "program": "our DFT code", "energy_above_hull_meV_per_atom": 0, "magnetic_order": "none"}, "notes_on_the_results": {"notes": ["The remaining notes are on the crystal's structure and ground state.", "Only estimates put some other structures of this formula higher, so one may still be lower. They rest partly on a stored DFT result in ABINIT's r²SCAN, shifted by a fit to the scale of our DFT code's r²SCAN, and partly on a structure that a learned potential relaxed, and DFT didn't."]}, "run_times": {"this_property": ["Our DFT code, r²SCAN single point with electric field gradients (40 atoms, 5×5×5 k-mesh): 8 s on 16 vCPUs (Intel Xeon)."]}}